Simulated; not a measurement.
{"formula": "MgTi3V5O16", "space_group": "P1", "property": "refractive index and optical absorption", "method": {"name": "r²SCAN+U by independent particles, moved to HSE06's gap, without excitons, local fields, phonons or spin–orbit coupling", "program": "dft", "known_error": "We have no test on magnets, and in our tests on 54 other crystals with direct gaps over 1.2 eV, it missed the refractive index measured below the gap by 3% on average."}, "notes": ["HSE06 can hold up moments and open a false gap in a compound that is really a metal, as many with one d electron or a mixed valence are.", "The onsets share the error of HSE06's gap. In our tests on seven magnetic oxides of Ti or V, HSE06's gap was 0.9 to 2.2 eV wider than the measured one.", "Coordinates of k are in the reciprocal axes of the conventional cell.", "The remaining notes are on the crystal's structure and ground state.", "In our tests on oxides, the gap in r²SCAN with a U missed measured ones by 0.5 eV on average, and was about as often too wide as too narrow.", "r²SCAN+U can choose the wrong magnetic order, or give one to a crystal that really has none."], "caution": "Some of these results are doubtful; see the notes after them.", "structure": {"cell": {"a": 5.869, "b": 5.873, "c": 9.104, "alpha": 90.95, "beta": 89.69, "gamma": 119.61}, "sites": [["Mg", "1a", 0.0007, 0.0003, 0.0042], ["Ti", "1a", 0.3284, 0.161, 0.6688], ["Ti", "1a", 0.504, 0.5095, 0.17], ["Ti", "1a", 0.8081, 0.6731, 0.6619], ["V", "1a", 0.0014, 0.0165, 0.406], ["V", "1a", 0.3131, 0.6647, 0.8873], ["V", "1a", 0.5003, 0.0123, 0.1881], ["V", "1a", 0.8249, 0.1673, 0.6838], ["V", "1a", 0.9998, 0.5095, 0.19], ["O", "1a", 0.0018, 0.9935, 0.7923], ["O", "1a", 0.0159, 0.5081, 0.7907], ["O", "1a", 0.1371, 0.8581, 0.5476], ["O", "1a", 0.1374, 0.2855, 0.5524], ["O", "1a", 0.1889, 0.3775, 0.0481], ["O", "1a", 0.1913, 0.814, 0.0514], ["O", "1a", 0.3356, 0.1611, 0.2795], ["O", "1a", 0.3435, 0.6688, 0.2832], ["O", "1a", 0.4918, 0.9924, 0.786], ["O", "1a", 0.4935, 0.5116, 0.7852], ["O", "1a", 0.625, 0.8142, 0.0481], ["O", "1a", 0.6583, 0.339, 0.5728], ["O", "1a", 0.674, 0.3339, 0.0762], ["O", "1a", 0.7035, 0.8602, 0.5494], ["O", "1a", 0.8489, 0.6806, 0.2788], ["O", "1a", 0.8467, 0.1687, 0.2774]], "relaxed_in": "r²SCAN+U (U = 1.4 eV on Ti and 1 eV on V)", "starting_structure": "a calculated one from the Alexandria database"}, "values": {"refractive_index_at_long_wavelengths": 2.6, "electronic_permittivity": 6.76, "refractive_index_at_589_nm": 1.81, "refractive_index_at_589_nm_by_polarisation": {"at 36° from b": 1.56, "at 37° from c": 1.93, "at 40° from a": 1.94}, "birefringence_at_long_wavelengths": 0.273, "birefringence_at_589_nm": 0.384, "abbe_number": null, "onset_of_direct_absorption_at_1_per_μm_eV": 1.29, "onset_above_band_gap_eV": 0.26, "onset_of_direct_absorption_at_10_per_μm_eV": 1.56, "direct_absorption_at_589_nm_per_μm": 19, "efficiency_of_an_ideal_solar_cell_0.5_μm_thick_by_direct_absorption_percent": 24.6}, "ground_state": {"method": "r²SCAN+U", "program": "dft", "energy_above_hull_meV_per_atom": 80, "magnetic_order": "ferromagnetic"}, "notes_on_the_results": {"notes": ["Every transition is moved up by 0.86 eV, which makes the least direct gap 1.27 eV, as in HSE06. The band gap in HSE06 is 1.04 eV, and without phonons nothing is absorbed between the two.", "The transition across r²SCAN+U's least direct gap, at a point near k = (−0.37, 0.2, 0.47), is forbidden or nearly so: its Kane energy 2|p|²/m is under 0.01 eV. No transition at that point up to 3.0 eV higher has a mean Kane energy of 1 eV.", "The polarisations' onsets lie close together: their spread, from where one reaches 1 per μm to where all do, is 0.06 eV.", "Up to 8 eV, the mean ε₂, smoothed by 0.1 eV, has peaks of 6.5 at 1.7 eV and 5.7 at 5.8 eV.", "Light of 589 nm lies above the direct gap, so the index there is the real part of a complex one, which we haven't tested and which can change fast with the wavelength. The mean index doesn't rise from 656 nm to 486, where it is 2.35 and 2.14, so it has no Abbe number.", "Sunlight (AM1.5G) offers 46.3 mA/cm² above the band gap of 1.04 eV, of which a film 500 nm thick on a mirror, with no reflection at its front, absorbs 36.1 by direct transitions. With only the radiative loss of a perfect absorber with that gap, a film's efficiency would be 24.6%. That is as uncertain as the absorption near the edge.", "The shift exceeds the gap that it corrects, so the strength of the absorption near the edge is uncertain. Where that absorption is strong, the index is uncertain too, even at long wavelengths. In a magnet one shift for all transitions is crude, and those within an ion's own shell, which colour many such crystals, are missing."]}, "run_times": {"this_property": ["HSE06 single point with band energies (25 atoms, 32 k-points, bands at 5 k-points, spin-polarised): 2.2 min on 16 vCPUs (AMD EPYC).", "r²SCAN+U single point with independent-particle optics (25 atoms, 168 k-points, 212 bands, k·p interpolation between the k-points, spin-polarised): 4.1 min on 16 vCPUs (AMD EPYC).", "r²SCAN+U single point with independent-particle optics (25 atoms, 168 k-points, 1 k-point for the optics, 69 empty bands, spin-polarised): 4.9 min on 16 vCPUs (AMD EPYC).", "Together these used 3.0 vCPU-hours."]}}